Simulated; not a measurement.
{"formula": "Na3Au2Sn4", "space_group": "C2/m", "property": "electric field gradients and quadrupole couplings", "method": {"name": "r²SCAN", "program": "dft", "known_error": "These runs use's own PAW data, which differ from the ground state's."}, "notes": ["The gradients are for atoms at rest. Vzz is the tensor's principal value of largest size. A coupling is the size of eQVzz/h, for the isotope's tabulated quadrupole moment Q (Stone, IAEA, INDC(NDS)-0833, 2021). A site's number counts its element's sites in the structure's order.", "Spin–orbit coupling is left out, which can move the gradients at and beside Au and Sn. In our tests it moved some heavy elements' by next to nothing, and Bi's in Bi₂Se₃ by over half."], "caution": "Some of these results are doubtful; see the notes after them.", "structure": {"cell": {"a": 11.301, "b": 4.654, "c": 9.316, "beta": 113.65}, "sites": [["Na", "2a", 0, 0, 0], ["Na", "4i", 0.314, 0, 0.3787], ["Au", "4i", 0.4036, 0, 0.7356], ["Sn", "4i", 0.0137, 0, 0.348], ["Sn", "4i", 0.2524, 0, 0.9018]], "relaxed_in": "r²SCAN", "starting_structure": "a calculated one from the Alexandria database"}, "values": {"sites": {"Na1": {"Vzz_1e21_V_per_m2": 0.4, "asymmetry": 0.85, "isotope": "23Na", "quadrupole_coupling_size_MHz": 1.01, "highest_NQR_line_MHz": 0.56}, "Na2": {"Vzz_1e21_V_per_m2": -0.36, "asymmetry": 0.7, "isotope": "23Na", "quadrupole_coupling_size_MHz": 0.896, "highest_NQR_line_MHz": 0.483}, "Au": {"Vzz_1e21_V_per_m2": 39.0, "asymmetry": 0.08, "Vzz_axis": "at 86° to its shortest bond (to Sn)", "isotope": "197Au", "quadrupole_coupling_size_MHz": 515, "highest_NQR_line_MHz": 258}, "Sn1": {"Vzz_1e21_V_per_m2": -6.99, "asymmetry": 0.58}, "Sn2": {"Vzz_1e21_V_per_m2": -9.73, "asymmetry": 0.22}}}, "ground_state": {"method": "r²SCAN", "program": "dft", "energy_above_hull_meV_per_atom": 0, "magnetic_order": "none"}, "notes_on_the_results": {"notes": ["By Löwdin's projections in the DFT code, Au's d orbitals hold 9.74 electrons, and dxy + dx²−y² − (dxz + dyz)/2 − dz² is −0.08, with z along the axis of Vzz. These counts move charge from anions to cations, so they compare only between sites with like neighbours, and to about 0.03 electron. A positive imbalance makes Vzz more positive, but uneven p orbitals, which aren't counted, often outweigh it.", "The gradient at Au is less sure than the known error says. Those of linear gold(I) were 11 to 38% too small, and those of square-planar gold(III) up to 1.9 mm/s off, most of all where the measured one is near zero.", "At Na1, Na2, Sn1 and Sn2, a coarser mesh of k-points may change the gradient by up to a quarter, or by 0.04 × 10²¹ V/m² where it is small.", "Where the asymmetry is near 1, Vzz's sign and axis say little."]}, "run_times": {"this_property": ["r²SCAN single point with electric field gradients (9 atoms, 1,944 k-points): 80 s on 16 vCPUs (Intel Xeon).", "r²SCAN single point with electric field gradients on a coarser k-mesh as a check (9 atoms, 972 k-points): 72 s on 4 vCPUs (Intel Xeon).", "r²SCAN single point (9 atoms, 480 k-points): 8 s on 16 vCPUs (AMD EPYC).", "Together these used 28 vCPU-minutes."]}}